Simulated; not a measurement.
{"formula": "Ba2Pt4AuAs3", "space_group": "P-4m2", "property": "Bader charges", "method": {"name": "r²SCAN, with Bader's analysis of the density", "program": "our DFT code", "known_error": "In our tests on over 100 crystals, our DFT code's and VASP's mean charges of an element differed by 0.01 e in the median, and by about 0.3 e at most, in perchlorates, where our DFT code's match a calculation with all the electrons."}, "notes": ["Sites are numbered by element in the order of the structure's list, and are given only where an element's atoms differ by 0.05 e or more.", "A Bader charge is not an oxidation state: in a salt it's usually smaller, and in an alloy it also counts how the atoms share the space.", "Our own script averages the atoms' charges, and gives any maximum of the density on a bond between two like atoms of a non-metal or metalloid to those atoms.", "Electrons between the atoms, as in an electride, count as an atom's unless the density has a maximum there.", "The values leave out spin–orbit coupling."], "values": {"mean_charges_e": {"Ba": 1.34, "Pt": -0.57, "Au": -0.3, "As": -0.03}, "charges_of_unlike_sites_e": {"Pt1": -0.53, "Pt2": -0.54, "Pt3": -0.62, "As1": -0.13, "As2": 0.03}, "mean_basin_volumes_Å3": {"Ba": 23.5, "Pt": 22.5, "Au": 20.8, "As": 18.7}}, "structure": {"cell": {"a": 4.618, "c": 10.028}, "sites": [["Ba", "2g", 0, 0.5, 0.2541], ["Pt", "1a", 0, 0, 0], ["Pt", "1b", 0.5, 0.5, 0], ["Pt", "2g", 0, 0.5, 0.6332], ["Au", "1c", 0.5, 0.5, 0.5], ["As", "1d", 0, 0, 0.5], ["As", "2g", 0, 0.5, 0.8815]], "relaxed_in": "r²SCAN", "starting_structure": "a calculated one from the Alexandria database"}, "ground_state": {"method": "r²SCAN", "program": "our DFT code", "energy_above_hull_meV_per_atom": 111, "magnetic_order": "none"}, "run_times": {"this_property": ["Our DFT code, r²SCAN single point with Bader charges (10 atoms, 432 k-points): 89 s on 4 vCPUs (Intel Xeon)."]}}